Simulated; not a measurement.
{"formula": "Ba2Pd5Sn4", "space_group": "Fmmm", "property": "optical response and colour of a metal", "method": {"name": "r²SCAN", "program": "dft", "known_error": "In our tests on 21 metals, its reflectance near 633 nm missed the measured one by 4 percentage points in the median, but by 19 to 28 in copper, TiN and AuAl₂, and in an earlier test by 38 in VN."}, "notes": ["The spectrum is that of independent particles, without local fields or spin–orbit coupling. The free electrons' damping isn't calculated, but taken as 0.1 eV. The transitions between bands are smeared by 0.1 eV, and their lifetimes, which would smooth peaks and dips, are left out.", "A reflectance is a flat surface's at normal incidence, and the colour is that of its mirror reflection in daylight. They and ε are means over polarisations. The film is free-standing and has that mean ε, and the sunlight is AM1.5G. The sphere is far smaller than the wavelength, and a value for a range is a mean over photon energy.", "The lowest plasmon is taken as the first energy at which ε₁ rises through zero with an ε₂ under 2, or under 5 if that zero is sharp. The strongest peak of energy loss can lie far higher. Over 8 eV ε₁ often grazes zero, so the plasmon can be many eV wide, and another zero could have counted. Its energy hasn't been tested against measurement."], "structure": {"cell": {"a": 6.284, "b": 11.102, "c": 15.504}, "sites": [["Ba", "8i", 0, 0, 0.362], ["Pd", "4a", 0, 0, 0], ["Pd", "8e", 0.25, 0.25, 0], ["Pd", "8f", 0.25, 0.25, 0.25], ["Sn", "16m", 0, 0.1616, 0.1268]], "relaxed_in": "r²SCAN", "starting_structure": "a calculated one from the Alexandria database"}, "values": {"unscreened_plasma_energy_of_free_electrons_eV": 3.62, "least_unscreened_plasma_energy_over_polarisations_eV": 3.11, "polarisation_of_plasmon_and_onset": "along c", "lowest_plasmon_eV": 10.95, "interband_onset_eV": null, "reflectance_percent": {"450 nm": 39, "550 nm": 46, "633 nm": 48, "650 nm": 48}, "permittivity_at_633_nm": {"ε1": -1.4, "ε2": 11}, "interband_ε2": {"0.5 eV": 52, "0.75 eV": 36, "1 eV": 33, "1.25 eV": 19, "1.5 eV": 12, "2 eV": 11, "3 eV": 9.2, "5 eV": 6.8}, "plasmonic_quality_−ε1/ε2_at_633_nm": 0.13, "colour_CIELAB": {"L*": 73, "a*": 1, "b*": 7, "C*": 7}, "sunlight_absorbed_by_an_opaque_piece_percent": 45, "daylight_through_a_10_nm_film_percent": 41, "width_of_hyperbolic_range_eV": 0.0, "absorption_of_a_small_sphere_in_water_um2_per_um3": {"400 to 700 nm": 23, "700 to 1350 nm": 8.3}, "mean_interband_ε2_from_800_to_2500_nm": 29}, "ground_state": {"method": "r²SCAN", "program": "dft", "energy_above_hull_meV_per_atom": 51, "magnetic_order": "none"}, "notes_on_the_results": {"notes": ["The free electrons' plasma energy is 3.62 eV (3.6 along a, 3.1 along b and 4.1 along c). The plasmon is given for light polarised along c, where the crystal conducts best. That polarisation's ε₁ first rises through zero at 4.19 eV, but with an ε₂ of 5.0 that is too damped to count as a plasmon. With such a loss a zero counts only if its width is under a fifth of its energy, and this one's width is 2.63 eV. The lowest zero that is sharp, or has little loss, is the plasmon at 10.95 eV.", "For light polarised along c, the ε₂ of the transitions between bands is already over 1 at 0.3 eV, the lowest energy that is looked at, so no onset is given. A clear window, in which it stays under 1 just above the plasmon, is looked for only where the plasmon lies under 5 eV.", "At 633 nm, by axis, ε is 2.2 + 11i along a, −0.88 + 12i along b and −5.6 + 11i along c. Depending on the polarisation, it reflects 40% along a, 46% along b and 57% along c, a contrast of 16 points by the unrounded values.", "The absorption of a small sphere of it in water has no strong, clear peak between 0.5 and 5 eV, but rises to 60 μm² per μm³ by 5 eV. The sphere's plasmon needs ε₁ near −3.5 and a small ε₂.", "From 1.63 eV to 4.18 eV, ε₁ is negative for one polarisation and positive for another, and that is the widest of several such stretches. But to count as hyperbolic it has to be larger in size than ε₂ in both, and no such range is 0.05 eV wide. Within that stretch it comes nearest at 3.44 eV, where ε is 0.55 + 8.1i along a, 3.3 + 5.7i along b and −3.5 + 6.2i along c.", "The remaining notes are on the crystal's structure and ground state.", "Another structure of this formula, one built by analogy with a form of Ba₂Pd₅Ge₄, in space group Cmce, lies 41 meV per atom below the crystal."]}, "run_times": {"this_property": ["r²SCAN single point with independent-particle optics (11 atoms, 240 k-points, 120-point k-mesh for the optics, 197 bands, k·p interpolation between the k-points): 4.6 min on 4 vCPUs (Intel Xeon)."]}}